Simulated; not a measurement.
{"formula": "Ba2ZnGa2", "space_group": "Immm", "property": "optical response and colour of a metal", "method": {"name": "r²SCAN", "program": "dft", "known_error": "In our tests on 21 metals, its reflectance near 633 nm missed the measured one by 4 percentage points in the median, but by 19 to 28 in copper, TiN and AuAl₂, and in an earlier test by 38 in VN."}, "notes": ["The spectrum is that of independent particles, without local fields or spin–orbit coupling. The free electrons' damping isn't calculated, but taken as 0.1 eV. The transitions between bands are smeared by 0.1 eV, and their lifetimes, which would smooth peaks and dips, are left out.", "A reflectance is a flat surface's at normal incidence, and the colour is that of its mirror reflection in daylight. They and ε are means over polarisations. The film is free-standing and has that mean ε, and the sunlight is AM1.5G. The sphere is far smaller than the wavelength, and a value for a range is a mean over photon energy. The dip is the lowest clear local minimum from 390 to 750 nm, and its place is only rough.", "These are the figures of the magnetic order that is given, and can change much with that order. The plasma energy and colour can be far off if the moments are false.", "The lowest plasmon is taken as the first energy at which ε₁ rises through zero with an ε₂ under 2, or under 5 if that zero is sharp. The strongest peak of energy loss can lie far higher. Over 8 eV ε₁ often grazes zero, so the plasmon can be many eV wide, and another zero could have counted. Its energy hasn't been tested against measurement."], "caution": "The crystal's structure or ground state is in some doubt; see the notes after the results.", "values": {"unscreened_plasma_energy_of_free_electrons_eV": 2.99, "least_unscreened_plasma_energy_over_polarisations_eV": 1.03, "polarisation_of_plasmon_and_onset": "along a", "lowest_plasmon_eV": 9.34, "interband_onset_eV": null, "reflectance_percent": {"450 nm": 41, "550 nm": 48, "633 nm": 48, "650 nm": 48}, "permittivity_at_633_nm": {"ε1": 1.6, "ε2": 14}, "dip_in_reflectance": {"wavelength_nm": 450, "reflectance_percent": 41}, "interband_ε2": {"0.5 eV": 31, "0.75 eV": 18, "1 eV": 16, "1.25 eV": 15, "1.5 eV": 14, "2 eV": 14, "3 eV": 13, "5 eV": 6.3}, "colour_CIELAB": {"L*": 74, "a*": -1, "b*": 6, "C*": 6}, "sunlight_absorbed_by_an_opaque_piece_percent": 52, "daylight_through_a_10_nm_film_percent": 34, "width_of_hyperbolic_range_eV": 0.35, "absorption_of_a_small_sphere_in_water_um2_per_um3": {"400 to 700 nm": 17, "700 to 1350 nm": 6.0}, "mean_interband_ε2_from_800_to_2500_nm": 18}, "structure": {"cell": {"a": 4.287, "b": 6.988, "c": 10.212}, "sites": [["Ba", "4i", 0, 0, 0.3234], ["Zn", "2b", 0, 0.5, 0.5], ["Ga", "4g", 0, 0.191, 0]], "relaxed_in": "r²SCAN", "starting_structure": "a calculated one from the Alexandria database"}, "ground_state": {"method": "r²SCAN", "program": "dft", "energy_above_hull_meV_per_atom": 34, "magnetic_order": "ferromagnetic", "kind_of_order_is_decided_in_this_method": false}, "notes_on_the_results": {"notes": ["The free electrons' plasma energy is 2.99 eV (4.2 along a, 2.9 along b and 1.0 along c). The plasmon is given for light polarised along a, where the crystal conducts best. That polarisation's ε₁ first rises through zero at 1.46 eV, but with an ε₂ of 14 that is too damped to count as a plasmon. The lowest zero that is sharp, or has little loss, is the plasmon at 9.34 eV.", "For light polarised along a, the ε₂ of the transitions between bands is already over 1 at 0.3 eV, the lowest energy that is looked at, so no onset is given. A clear window, in which it stays under 1 just above the plasmon, is looked for only where the plasmon lies under 5 eV.", "At 633 nm, by axis, ε is −6.1 + 18i along a, 0.28 + 15i along b and 11 + 9.5i along c. Depending on the polarisation, it reflects 60% along a, 49% along b and 37% along c, a contrast of 23 points.", "The absorption of a small sphere of it in water has no strong, clear peak between 0.5 and 5 eV, but rises to 106 μm² per μm³ by 5 eV. The sphere's plasmon needs ε₁ near −3.5 and a small ε₂.", "From 0.39 eV to 0.74 eV the crystal is hyperbolic: ε₁ is negative for one polarisation and positive for another, and in both larger in size than ε₂. The loss matters least at 0.57 eV, where ε is −49 + 39i along a, −6.8 + 52i along b and 11 + 8.7i along c. Its lower end is set by the positive ε₁, and just beyond it ε is 9.6 + 9.9i along c. Its upper end is set by the negative ε₁, and just beyond it ε is −23 + 23i along a.", "The remaining notes are on the crystal's structure and ground state.", "The magnetic order is undecided, since the lowest states are too close to rank with confidence. DFT often gives a metal weak moments that the real one lacks, so this one's may not be real."]}, "run_times": {"this_property": ["r²SCAN single point with independent-particle optics (5 atoms, 576 k-points, 288-point k-mesh for the optics, 83 bands, k·p interpolation between the k-points, spin-polarised): 2.0 min on 4 vCPUs (AMD EPYC)."]}}